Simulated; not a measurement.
{"step": "Ir(MeCp)(chd)* → Ir(chd)* + (MeCp)*", "abbreviations": {"MeCp": "methylcyclopentadienyl, C6H7", "chd": "1,3-cyclohexadiene, C6H8"}, "face": "Ir(111)", "about": "Part of a network of reactions for the thermal atomic layer deposition of Ir on itself. In rev-vdW-DF2's tests of this slab with Cl, CO and an adatom, a finer k-mesh than the energies' moved an energy of adsorption by up to 0.02 eV (1.0%), a wider cell (where the site was the same) by 0.05 eV (2.3%), and more held layers by 0.06 eV (2.9%), where the percentages are of those energies' mean size.", "method": "Plane-wave PAW DFT in our DFT code. rev-vdW-DF2 made the structures and vibrations, from starts that learned potentials proposed, and r²SCAN+rVV10, optB88-vdW and RPBE are single points on those structures. optB88-vdW is close kin to rev-vdW-DF2, so their agreement shows little, and RPBE has no dispersion, so it binds large fragments too weakly. A star marks what is adsorbed. Each fragment is alone in its cell on a clean face, where a film that grows is crowded and rough. Energies are electronic, with no zero-point energy unless they say so. The slab is Ir150, with its lowest 100 atoms held, in a cell of 1.61 nm² by 32.5 Å, with a dipole correction. Its k-mesh is 2×2 shifted for structures and 3×3 shifted for energies, which are extrapolated from a Gaussian smearing of 0.2 eV. Each energy had a search for lower electronic states. rev-vdW-DF2's also tested for a magnet, and the other methods have spin only where it found one. Wavenumbers are with the slab held still, so by the reduced mass the stretch of a bond to one of its atoms is too low, by up to about half where that atom is much the lighter. Reactants and products are each at their lowest found, and apart, from runs that aren't among those timed here. For a metal complex that any cycle doses, a whole silane, H2, O2, O3 and N2O, that is only among the forms in which it lands from the gas. Free molecules and solids were relaxed in rev-vdW-DF2 too, in cells and meshes of their own, and each method has one cutoff for them and the slab. Atoms count as bonded within 1.22 times the sum of their covalent radii plus 0.1 Å, and hollows of different stacking aren't told apart.", "search": "The learned potential PET-MAD began 32 scans, and refined the lowest, which it also tried at 24 other places. Another learned potential climbed from 32 copies of the lowest tops. DFT tried 4 of the lowest paths, and a lower one may exist. Moves between sites and conformers are taken to be faster than the step. One calculator jumped between all these structures, which is the likely cause of any warning on its trajectory's energy.", "known_errors": ["Against 15 barriers of small molecules on Ru, Rh, Ir and NiAl, derived from measurements (three are those of functionals that match molecular beams, one of them RPBE), the mean absolute error was 0.41 eV (46% of the mean size) in rev-vdW-DF2, 0.50 (55%) in r²SCAN+rVV10, 0.35 (39%) in optB88-vdW and 0.16 (18%) in RPBE. On average rev-vdW-DF2 put the 7 from the gas 0.56 eV (77%) too low, the 5 splittings on the surface 0.29 eV (31%) too low and the 3 recombinations 0.28 eV (22%) too high. In rev-vdW-DF2, 29 differences between them of over 0.2 eV (0.87 on average) were 58% off, and 86% had the right sign. So rev-vdW-DF2 missed our pass mark (0.2 eV and 25%, with differences under 50% off and 85% right in sign). RPBE met it. Trends between faces are barely tested. No measured case had a halogen, a precursor or a large ligand, or was on Mo or a silicide.", "In all 26 whole reactions that were checked against tabulated enthalpies (of metal halides, carbonyls and RuO₄), all four methods put the way from the gaseous precursor to the film too far uphill, by a mean 1.6 to 1.9 eV a molecule (47% to 57% of the mean size). Their spread doesn't show this error, and how it's shared among the steps is unknown.", "A random 162 steps were searched again on PET-MAD alone, about three times as hard and from another seed. In rev-vdW-DF2 its top was over 0.1 eV lower (about 14% of a typical barrier) in 24, and that much higher in 11. Only 10 of the lower ones were converged saddles that lead to the products, and those were at most 0.5 eV lower.", "As a test of the program alone, VASP made r²SCAN+rVV10 single points on the same structures for 1099 steps of smaller fragments without spin. Its barriers differed from our DFT code's by a mean 0.004 eV (0.6% of their mean size), and by at most 0.03."], "outcome": "On the lowest proposed path DFT couldn't converge this step's saddle, so the barrier is only an estimate, which may be too high or too low. The top is no stationary point: DFT relaxed it with its reacting coordinates held where PET-MAD's path was highest, and with springs on any other bond within the adsorbate that was about to part. ", "reaction_energy_eV": {"rev-vdW-DF2": -2.94, "r²SCAN+rVV10": -3.18, "optB88-vdW": -2.81, "RPBE": -2.25, "range": "0.93 eV, 33% of their mean size (0.37 eV without RPBE)", "signs": "agree"}, "in_rev-vdW-DF2": {"apart": {"Ir(MeCp)(chd)*": "C to 1 Ir", "Ir(chd)*": "Ir to 3 Ir", "(MeCp)*": "C to 1 Ir (×5)"}, "at_the_top": {"bonds_to_the_slab_Å": {"C6–Ir(s)": [2.25], "C7–Ir(s)": [2.23], "C9–Ir(s)": [2.17], "C11–Ir(s)": [2.05], "H14–Ir(s)": [1.87]}, "own_bonds_Å": {"C2–C6": 1.5, "C6–C7": 1.44, "C7–C9": 1.48, "Ir1–C11": 2.29, "C9–C11": 1.53, "Ir1–H12": 1.88, "C11–H12": 1.18, "Ir1–C13": 2.1, "C6–C13": 1.48, "C11–C13": 1.5, "C13–H14": 1.2, "Ir1–C15": 2.08, "Ir1–C17": 2.13, "C15–C17": 1.45, "Ir1–C19": 2.24, "C17–C19": 1.42, "C19–C21": 1.5, "C21–C24": 1.54, "Ir1–C27": 2.15, "C15–C27": 1.43, "C24–C27": 1.51}, "bader_charge_e": 0.12, "bader_charges_e": {"Ir1": 0.4, "C2": 0.03, "C6": -0.03, "C7": -0.08, "C9": -0.07, "C11": -0.19, "C13": -0.22, "C15": -0.09, "C17": -0.09, "C19": -0.06, "C21": 0.04, "C24": 0.04, "C27": -0.06}, "work_function_eV": {"clean": 5.75, "with_it": 4.29}, "d_band_centre_of_the_bonded_atoms_when_clean_eV": -2.13, "largest_move_of_a_slab_atom_Å": 0.24, "structure_Å": "Ir1 0.00 0.00 3.43; C2 -2.03 3.68 3.07; H3 -1.15 4.22 2.69; H4 -2.92 4.32 2.94; H5 -1.88 3.49 4.15; C6 -2.21 2.36 2.37; C7 -3.46 1.66 2.24; H8 -4.40 2.09 2.60; C9 -3.28 0.20 2.09; H10 -3.80 -0.46 2.80; C11 -1.76 0.04 1.97; H12 -1.37 -0.92 2.53; C13 -1.12 1.36 2.30; H14 -0.08 1.77 1.85; C15 1.06 0.30 5.20; H16 0.65 0.99 5.94; C17 0.63 -1.08 5.15; H18 -0.15 -1.45 5.82; C19 1.12 -1.84 4.06; H20 0.64 -2.80 3.85; C21 2.53 -1.67 3.54; H22 2.56 -2.03 2.49; H23 3.20 -2.35 4.10; C24 3.00 -0.22 3.62; H25 3.88 -0.11 4.28; H26 3.33 0.13 2.62; C27 1.91 0.70 4.12; H28 2.09 1.77 3.99; Ir(s) -2.82 2.33 0.21; Ir(s) -4.11 -0.16 0.13; Ir(s) -1.39 -0.22 -0.03; Ir(s) -0.04 2.20 0.03"}}, "notes": ["Ir(MeCp)(chd)* is taken as it lands from the gas, with no full bond from its Ir to the slab. A form with one may be much lower, and may be the one in which it lands on another face.", "Whatever has over nine atoms other than H is in a wider cell than the rest. Each energy is taken against its own cell's clean slab.", "In RPBE the reactant lies above the free molecule at this structure, so that method's rates here mean little."], "run_times": ["a search for a fragment's poses with the learned potential PET-MAD (178 atoms): 1,003 s on 16 vCPUs (AMD EPYC).", "a search for a step's saddles with the learned potential PET-MAD (178 atoms): 3,886 s on 16 vCPUs (AMD EPYC).", "rev-vdW-DF2 search for a saddle and its ends in our DFT code, with the learned potential PET-MAD choosing the steps, 2 runs (178 atoms): 1,091 to 14,368 s each on 16 vCPUs (AMD EPYC).", "rev-vdW-DF2 relaxation of a slab in our DFT code (150 atoms): 177 s on 16 vCPUs (AMD EPYC).", "a run of our DFT code that needed more memory, 2 runs (150 to 178 atoms): 257 to 389 s each on 16 vCPUs (AMD EPYC).", "rev-vdW-DF2 single point on a slab in our DFT code, with a search for lower electronic states, 2 runs (150 to 178 atoms): 979 to 1,142 s each on 32 vCPUs (AMD EPYC).", "r²SCAN+rVV10 single point on a slab in our DFT code, with a search for lower electronic states, 2 runs (150 to 178 atoms): 796 to 1,120 s each on 16 vCPUs (AMD EPYC).", "optB88-vdW single point on a slab in our DFT code, with a search for lower electronic states, 2 runs (150 to 178 atoms): 234 to 329 s each on 16 vCPUs (AMD EPYC).", "RPBE single point on a slab in our DFT code, with a search for lower electronic states, 2 runs (150 to 178 atoms): 158 to 292 s each on 16 vCPUs (AMD EPYC).", "rev-vdW-DF2 single point on a slab in our DFT code, with a search for lower electronic states (150 atoms): 92 s on 16 vCPUs (AMD EPYC).", "searches for saddles and their ends with a learned potential, and not DFT (178 atoms): 39 s on one shared H100.", "rev-vdW-DF2 force constants of an adsorbate by finite differences in our DFT code, 5 runs (178 atoms): 2,067 to 3,087 s each on 16 vCPUs (AMD EPYC)."]}